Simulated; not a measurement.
{"film": "amorphous In–Ga–Zn oxide (In:Ga:Zn = 2:1:2)", "defect": "one F in place of an O", "series": "F atoms in place of O in amorphous In–Ga–Zn oxide (In:Ga:Zn = 2:1:2), from site to site", "method": "Plane-wave PAW DFT in our DFT code, at the one k-point (¼, ¼, ¼) and at the film's own fixed lattice. r²SCAN found the structures, with the middle of a smooth cutoff at 330 eV in the searches and then at 540 eV. HSE06, DD-PBE0 and HISS are single points at those structures, at 510 eV. DD-PBE0 has 1/ε∞ = 0.265 of exact exchange, by the film's calculated ε∞, and HISS is a double range-separated hybrid. An even number of electrons was relaxed without spin, and then tested for a lower magnetic state in r²SCAN, but not in the hybrids. \"HSE06, relaxed\" is no single point, but has each structure converged again in HSE06. At each charge DFT relaxed starting structures about the site. Where a first round of those gave a form of the wanted sort, with an even number of electrons, a learned potential proposed more. The lowest form of that sort was taken, which needn't be the lowest in the cell. Where hops were searched, it then settled, step by step, into any lower minimum that it reaches with its charge kept, either over less than 0.2 eV or, if that minimum is no hop away, by a way no higher than its lowest hop. The film wasn't annealed about it. At +1 it's the ion F⁻ at the chosen O's site, or within 2.5 Å of it. At −1, r²SCAN searched for a form that traps two further electrons on metals, of which one lies within 4.2 Å of that site or of the ion. Where there is none, or the level (+1/−1) lies over the conduction edge, it's a shallow donor as far as this search shows, and any such trap is at most metastable. Its starts had the ion at or beside its site, so that form and level are for an ion that has had no time to diffuse away. Parting into a neutral vacancy and a distant ion is often lower, and is estimated apart, where both were calculated. That adds the vacancy's formation energy to that of the added ion that is its cell's lowest in r²SCAN, with no interaction or barrier. Charge 0 wasn't searched, since all three traps of one electron that we tested gave it to the band in a larger cell. A formation energy has the Fermi level at the same method's conduction edge, counts F from ½F₂ and O from ½O₂ at rest, and has Kumagai and Oba's correction for a charge's images. A level (q/q′) is the Fermi level at which those charges' lowest forms tie. Unless they say otherwise, levels are counted from the same method's conduction edge in the perfect cell, with its atoms at rest, so a positive one is in the band. The valence edge is that cell's highest filled level, and a level under it means that the holes would rather be in the band. Two charges' forms may lie at different places, and what is calculated from both then includes the energy of that move. The edges are from a 2×2×2 mesh through Γ. Electrons that spread over more than a quarter of the atoms are the band's, and give no value. Atoms' charges and spins, lengths and harmonic wavenumbers are r²SCAN's, the last with all but the defect's own atoms held. A free energy adds the ideal gases, those atoms' modes and an O₂'s spin states, less the chosen O's three modes for each O of the film that those atoms include or replace, and no other change in the film's vibrations or edges. To see whether the glass itself had relaxed, each of r²SCAN's forms was undone and relaxed, which can miss a gain. A form one hop away wasn't, and may include one. It's the end of a hop that was recorded, and others may end lower. In, Ga and Zn count as bonded to O, F or N within 2.65, 2.35 and 2.5 Å, and to Cl within 0.35 more. Two anions are bonded within 2.1 Å, or 2.3 with Cl. A metal's count of O leaves out an added O₂. Its bond to O is broken or made if it passes that length by 0.15 Å on both sides. Coordinates are in Å from the middle of the defect's anions, or from the O that has most of a lone hole, as are a form's distances to the chosen site and to other forms. The film's change leaves out any atom that is added or taken out, with its bonds.", "film's_making": "The film is modelled by 7 cubic, periodic and stoichiometric cells of 161 atoms, with no surface and no hydrogen of their own. A learned potential cooled each from a melt, at 10 K/ps from 1,900 to 700 K, at no pressure. 1 more of this film's cells was dropped for beginning to crystallise. r²SCAN relaxed the cells to zero pressure, though a cube keeps a shear stress of about 1 GPa, and aged them: it put a vacancy (neutral, and +2) or a proton at each O, or a hydride beside each metal atom, relaxed, undid that and relaxed again, and kept any form that was over 0.04 eV lower with no O–O or metal–metal bond. A wider search can still find lower ones. A sputtered or ALD film isn't made so, and its structure may differ.", "known_errors": "At 30 sites of ten such defects in three compositions, r²SCAN's search was repeated with up to twice the starts and other random shakes. Of their 55 forms, 51 kept their energy within 0.05 eV. The other four differed by 0.3 to 0.5 eV (20 to 35% of r²SCAN's mean gap), two each way, so a search can miss a lower form. The two that fell were among the five traps beside F or Cl, so the level (+1/−1) may well be too high, there by 0.15 eV. In cells four times as large, relaxed again in r²SCAN at the lower cutoff and with no new search, 55 formation energies moved by 0.13 eV, and 39 levels by 0.12 (root mean squares; both about 9% of that gap). Those of charged added O, of two holes and of two trapped electrons moved by up to 0.5. At the same structures, 16 r²SCAN levels differed in VASP by 0.04 eV, and 47 formation energies by 0.08 (root mean squares; 3 and 6% of that gap). From each method's conduction edge, 27 two-electron levels of added O, and of N, F or Cl in an O's place, lay on average 0.60 eV higher in r²SCAN than in the RPA with G₀W₀'s edge, and 0.42 higher in HSE06 (20 and 14% of G₀W₀'s gap). DD-PBE0's and HISS's differed from the RPA's by 2 and 4% of it (root mean squares).", "lab_check": "No energy or level of this defect in an amorphous film was compared with a measurement, so those and their trends with composition are unchecked. In crystals, the enthalpies of making ZnF₂ and GaF₃ from their metals' oxides and F₂, with O₂ given off, were compared with measured ones, at 298 K and with r²SCAN's harmonic modes. HSE06's were 2.5% off (0.05 eV for each F; a root mean square), within our bar of 0.2 eV, r²SCAN's and DD-PBE0's 3%, and HISS's 6%. In crystalline In₂O₃ and ZnO, r²SCAN's search found no form that traps further electrons. That agrees with measured films of In₂O₃ and (Mg,Zn)O, in which F is a shallow donor, though most of their F gives no carrier. HSE06's gap of amorphous InGaZnO₄ is 21% under measured ones, and DD-PBE0's and HISS's are 8 to 9% over.", "cell": {"atoms": "In28 Ga14 Zn28 O91", "side_Å": 12.76, "film's_density_g/cm³": 6.03}, "site": "cell 5, site 157 (InGaZn), an O that was chosen at random, apart from its cell's others", "that_O_in_the_perfect_film": {"its_metals_(and_how_many_O_each_has)": "Ga at 1.80 Å (4 O), Zn at 1.96 Å (4 O), In at 2.10 Å (5 O)", "Bader_charge_e": -1.29, "electron's_potential_energy_over_the_mean_at_O_eV": -0.21, "atoms_within_3.5_Å_of_it_xyz": "O 0.00 0.00 0.00; Ga -0.64 0.52 -1.60; Zn 0.95 1.59 0.64; In 1.45 -1.51 0.18; O -1.84 1.85 -1.24; O 1.12 -2.01 -1.87; O 1.31 1.17 2.47; O 0.76 -2.18 1.98; O 2.02 2.16 -0.83; O -1.54 -0.84 -2.57; O 0.26 1.08 -3.10; O -0.26 3.14 0.98; In 0.43 -0.58 3.24; Zn -2.18 2.53 0.55; Ga -0.66 -2.47 -2.25; O 3.33 -0.76 0.43; O -1.67 -1.47 2.67"}, "cell's_gap_eV": {"r²SCAN": 1.16, "HSE06": 2.26, "DD-PBE0": 3.1, "HISS": 3.17, "HSE06, relaxed": 2.3}, "calculated_static_permittivity_in_the_correction": 13.2, "charges": [{"charge": "+1", "starting_structures": "35", "it_is": "a fluoride ion", "its_anions": [{"atom": "F", "its_metals_(and_how_many_O_each_has)": "Ga at 2.11 Å (4 O), In at 2.22 Å (4 O), In at 2.38 Å (4 O)", "Bader_charge_e": -0.81}], "from_the_chosen_site_Å": 1.38, "film's_change": {"furthest_move": "O by 1.92 Å", "move_over_0.5_Å": "7 O, 3 Zn and 2 In", "bonds_broken": "2 In–O, 1 Ga–O and 4 Zn–O", "bonds_made": "5 In–O, 2 Ga–O and 4 Zn–O"}, "atoms_within_3.5_Å_xyz": "F 0.00 0.00 0.00; Ga 0.22 1.45 -1.51; In 2.18 -0.38 0.12; In -1.66 -1.47 0.89; O 1.89 1.58 -0.73; O -0.69 0.10 -2.55; Ga 0.15 -1.52 -2.17; O -0.85 -2.36 -0.88; O -2.66 0.34 0.65; O 1.62 -1.25 1.89; O -0.96 -0.35 2.64; O 1.96 -1.13 -1.83; O -1.10 2.56 -0.95; Zn 2.07 2.64 0.80; In 1.12 0.22 3.27; Ga -2.32 1.07 2.34", "its_own_atoms'_wavenumbers_cm⁻¹": [362, 288, 218], "formation_energy_eV": {"r²SCAN": -1.01, "HSE06": -0.69, "DD-PBE0": -0.35, "HISS": -0.32}, "of_which_the_images'_correction_in_r²SCAN_eV": 0.1, "to_add_for_a_free_energy_eV": {"against": "1 bar of F₂ and 0.2 bar of O₂"}}, {"charge": "−1", "starting_structures": "40, of which 30 shared their charge with a band, or had no bond to hold it", "it_is": "a fluoride ion, with two electrons trapped near it", "its_anions": [{"atom": "F", "its_metals_(and_how_many_O_each_has)": "Ga at 1.83 Å (3 O), In at 2.27 Å (4 O), Zn at 2.41 Å (4 O)", "Bader_charge_e": -0.79}], "trapped_electrons": {"of_the_highest_filled_level": "In with 4 O has 17% (and gains 0.57 e), In with 4 O has 11% (and gains 0.32 e)", "closest_of_those_metals": "In–In at 2.99 Å, against 3.36 in the perfect film"}, "from_the_chosen_site_Å": 0.06, "film's_change": {"furthest_move": "O by 1.80 Å", "move_over_0.5_Å": "3 O, 2 Zn and 2 In", "bonds_broken": "2 In–O and 2 Zn–O", "bonds_made": "3 In–O and 2 Zn–O"}, "atoms_within_3.5_Å_xyz": "F 0.00 0.00 0.00; Ga -0.71 0.55 -1.59; In 1.20 -1.87 0.44; Zn 2.06 1.04 0.68; O -2.06 1.53 -0.98; O 1.02 -1.98 -1.72; O 1.26 1.11 2.46; O 2.03 2.04 -0.96; O -1.56 -0.88 -2.49; O 2.98 -0.73 0.40; In 0.54 -0.75 3.13; O -0.16 3.12 0.97; O 0.14 1.14 -3.07; Zn -2.03 2.60 0.63; Ga -0.73 -2.53 -2.16; O -1.62 -1.58 2.60", "its_own_atoms'_wavenumbers_cm⁻¹": [488, 251, 147], "trapped_electrons'_Kohn–Sham_level_from_the_conduction_edge_eV": {"r²SCAN": 0.14, "HSE06": -0.29, "DD-PBE0": -1.0, "HISS": -0.63, "HSE06, relaxed": -0.5}, "formation_energy_eV": {"r²SCAN": 1.21, "HSE06": 1.07, "DD-PBE0": 0.74, "HISS": 0.99, "HSE06, relaxed": 1.01}, "of_which_the_images'_correction_in_r²SCAN_eV": 0.1, "to_add_for_a_free_energy_eV": {"against": "1 bar of F₂ and 0.2 bar of O₂"}}], "between_the_charges'_forms_in_r²SCAN_Å": {"+1 and −1": 1.3}, "levels_from_the_conduction_edge_eV": {"(+1/−1)": {"r²SCAN": 1.11, "HSE06": 0.88, "DD-PBE0": 0.54, "HISS": 0.65}}, "stablest_of_these_charges_at_the_conduction_edge,_before_any_hop": {"r²SCAN": "+1", "HSE06": "+1", "DD-PBE0": "+1", "HISS": "+1"}, "those_methods_agree_on_it": true, "formation_energy_of_this_site's_bare_vacancy,_before_any_settling_elsewhere,_by_charge_eV": {"+2": {"r²SCAN": 3.42, "HSE06": 3.78, "DD-PBE0": 4.56, "HISS": 5.11, "HSE06, relaxed": 3.86}, "0": {"r²SCAN": 3.49, "HSE06": 3.31, "DD-PBE0": 3.35, "HISS": 3.75, "HSE06, relaxed": 3.31}}, "if_it_parts_into_that_vacancy_and_a_distant_ion": {"added_ions_compared_in_this_cell": 2, "formation_energy_of_the_lowest_at_−1_eV": {"r²SCAN": -3.11, "HSE06": -3.25, "DD-PBE0": -3.65, "HISS": -4.04, "HSE06, relaxed": -3.28}, "its_sum_with_the_neutral_vacancy's_eV": {"r²SCAN": 0.38, "HSE06": 0.06, "DD-PBE0": -0.31, "HISS": -0.29, "HSE06, relaxed": 0.03}, "that_sum_over_the_searched_form_at_−1_eV": {"r²SCAN": -0.83, "HSE06": -1.0, "DD-PBE0": -1.05, "HISS": -1.28, "HSE06, relaxed": -0.97}, "level_(+1/−1)_with_that_sum,_from_the_conduction_edge_eV": {"r²SCAN": 0.7, "HSE06": 0.38, "DD-PBE0": 0.02, "HISS": 0.02}}, "repeats": [{"method": "r²SCAN in VASP 6.6.1, with its usual PAW potentials (In_d, Ga_d, Zn, O and F), at 600 eV and at the same k-point and structures. Where a filled level lies within 0.5 eV of the conduction edge, the lower of a singlet and a triplet is taken. A charged cell's PBEsol start warns of BRMIX, as it begins from neutral atoms. The gases, the alignment, the gap and the edge are VASP's own, the last two from a run at Γ alone.", "cell's_gap_eV": 1.15, "formation_energy_by_charge_eV": {"+1": -1.01, "−1": 1.28}, "level_(+1/−1)_from_the_conduction_edge_eV": 1.15}], "notes": ["At charge +1, this is the form into which it settled while its hops were searched, 0.24 eV under the first search's lowest in r²SCAN. ", "At charge +1, relaxing in HSE06 led to another structure, with a move of 0.5 Å, so that has no value.", "At charge +1, it settled outside the places or the bonding that were searched, and the values are for where it went.", "At charge +1, the film doesn't go back once the defect is undone, but in r²SCAN stays 0.35 eV over where it began.", "At charge −1, in r²SCAN and HSE06, the highest filled level lies over the conduction edge or within 0.3 eV of it, so in a larger cell the band may take its electrons.", "In r²SCAN, HSE06, DD-PBE0 and HISS it's a shallow donor here, unless the ion can leave its site behind, and this form at −1 is at most metastable."], "note_on_the_runs": "A run of rough relaxations has up to four, with the time of all and the steps of the longest.", "run_times": ["rough r²SCAN relaxations of a search, in our DFT code, 60 runs (161 atoms): 92 to 3,080 s each on 4 vCPUs (AMD EPYC, AMD EPYC 9755, Intel Xeon).", "relaxations with a learned potential, and not DFT (161 atoms): 6 s on one shared H100.", "r²SCAN relaxation and single point, in our DFT code, 5 runs (161 atoms): 186 to 491 s each on 8 vCPUs (AMD EPYC, AMD EPYC 9755, Intel Xeon).", "single points in HSE06, DD-PBE0, HISS, with the search for lower states, in our DFT code, 3 runs (161 atoms): 38 to 41 s each on one H100.", "HSE06 relaxation and single point, in our DFT code, 3 runs (161 atoms): 24 to 34 s each on one H100.", "r²SCAN force constants by finite differences, in our DFT code, 4 runs (161 atoms): 161 to 369 s each on 8 vCPUs (AMD EPYC, AMD EPYC 9755).", "the molecule F₂ in each method, with its modes, in our DFT code (2 atoms): 199 s on 8 vCPUs (AMD EPYC).", "the molecule O₂ in each method, in our DFT code (2 atoms): 48 s on one H200.", "rough r²SCAN relaxations of a search, in our DFT code (161 atoms): 73 s on 8 vCPUs (AMD EPYC).", "single points in HSE06, DD-PBE0, HISS, with the search for lower states, in our DFT code (161 atoms): 45 s on one H200.", "HSE06 relaxation and single point, in our DFT code (161 atoms): 20 s on one H200.", "single points in r²SCAN, HSE06, DD-PBE0, HISS, with the search for lower states, in our DFT code (161 atoms): 113 s on one H200.", "single points in HSE06, with the search for lower states, in our DFT code (161 atoms): 37 s on one H200."]}